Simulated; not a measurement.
{"material": "ZrO2 with Mg on 3.12% of the cation sites and compensating vacancies on 1.56% of the O sites, as a (001) film at +1% biaxial strain", "series": ["Fluorite oxides with 1 Mg on cation sites and 1 anion vacancy, in a cell of 32 formula units, as a (001) film at +1% strain: the host changes", "ZrO2 with 1 X on cation sites and 1 anion vacancy, in a cell of 32 formula units, as a (001) film at +1% strain: the element X changes", "ZrO2 with 1 Mg on cation sites and 1 anion vacancy, in a cell of 32 formula units, as a (001) film: the strain changes"], "method": "Plane-wave PAW DFT in our DFT code, with static nuclei, in a neutral periodic cell of 32 formula units, Zr31MgO63. Structures were searched with the learned potential PET-MAD, which also proposed the steps, and relaxed on r²SCAN+rVV10's forces at the k-point (¼, ¼, ¼). Values in r²SCAN, PBEsol and LDA are each relaxed again in that functional, on its own lattice, and HSE06's are single points on the r²SCAN+rVV10 structures. Energies, gaps and charges are taken on four k-points that include Γ, after a search for lower electronic states, which also tries spin in the main method, and in the others if the gap is narrow. A gap is between the last filled and the first empty level there, a defect's included. The smooth cutoff is centred at 570 eV, or 510 eV in HSE06. The film is a bulk cell with no surfaces, whose plane is held at this strain from the same composition's stress-free polar phase (positive is tensile). It can stretch and shear out of that plane. The polar phase's long axis is a, its polar and spacer layers alternate along b, and its polar axis is c. Space groups are those of the pure oxides. Each phase was tested for a plateau by relaxing its atoms further, towards 0.001 eV/Å, and then its cell if they moved, and any fall of over 0.5 meV per formula unit was kept. The cations are in one fixed quasi-random arrangement. Coordinations are Hoppe's effective ones, with their weighted bond lengths. PET-MAD tried each compensating vacancy or guest anion on each site in turn, separately in each stress-free phase. The search for the tetragonal phase leans against forms in which Hf and Zr lose their eighth bond, and of two searches for a sevenfold phase, one that keeps it whole is preferred to one that half collapses. Each rival phase is clamped to the same plane, in the lowest of the orientations that fit it best. The polar phase has the film's named orientation, and is listed again in its own lowest one, which is the fair match for its rivals. Lattices are in the first one's axes. The orientations that are tried follow the pure phase's shape and symmetry, so with dopants or vacancies an untried one can lie lower. The other methods keep the main one's orientations, which needn't be their lowest, as the functionals differ in how far they favour a denser one. A phase that wasn't found may last in an orientation that fits less well. Two cells' levels are lined up by the mean electrostatic potential at their O atoms. There is no vibrational, surface or interface energy.", "known_errors": ["The checks against measurements give mean differences, for r²SCAN+rVV10 unless another method is named. Our marks were set beforehand. A value's is in brackets, and changes between compositions or stresses have to be within 50% of their size, with 80% going the right way.", "The polar phase's lattice constants, against measured ones of HfO2 with Ce, Y or Zr and of ZrO2: 0.6% off on 16 values (mark 1%). This met our marks.", "The HSE06 gap, against a film of Hf0.5Zr0.5O2: 6% too high on 1 value (mark 10%). This met our marks.", "The tetragonal phase's energy over the monoclinic's at 0 K, against the heats of that change in hot HfO2 and ZrO2: 28% too high on 2 values (mark 30%); the change is 98% off. This missed our marks.", "Whether the dopants with which one lab found a high remanent polarisation (Y, La, Sr, Ba, Nd, Sm and Er) favour polar over monoclinic HfO2, at 6.25%, more than those with a low one (Al, Ga, In, Mg, Co and Ni): 42 of 42 pairs go the right way. This met our marks. The order within either group wasn't tested.", "Which way HfO2's phases move with more Y, Sr, Ba, Mg or Ce, against experiment: 5 of 6 go the right way. This met our marks. The wrong one is Mg's.", "Other dopants weren't checked, nor the effects of vacancies or strain.", "VASP's r²SCAN+rVV10 differs by 6% on 23 energies (of 36 meV per formula unit on average).", "In undoped crystals, on 33 energies (of 47 meV per formula unit on average), the differences from the RPA are 6% for r²SCAN+rVV10, 33% for r²SCAN, 13% for PBEsol, 35% for LDA and 50% for HSE06.", "A doped cell's stress-free phases are searched twice, the second time harder. So a lower form may remain.", "Another quasi-random arrangement of the dopants changed 84 energies between phases by 24% on average, and 28 meV per formula unit at most."], "energy_over_the_polar_phase_meV_per_formula_unit": {"monoclinic (P2₁/c)": {"r²SCAN+rVV10": -31.9, "r²SCAN": -43.7, "PBEsol": -49.2, "LDA": -38.7, "HSE06": -54.4, "methods_agree_on_the_sign": "yes"}, "antipolar orthorhombic (Pbca)": {"r²SCAN+rVV10": -14.2, "r²SCAN": -9.3, "PBEsol": -12.0, "LDA": -14.6, "HSE06": -6.6, "methods_agree_on_the_sign": "yes"}, "best-oriented polar": {"r²SCAN+rVV10": -5.3, "r²SCAN": -5.2, "PBEsol": -5.0, "LDA": -4.9, "HSE06": -5.7, "methods_agree_on_the_sign": "yes"}}, "lowest_of_these": {"r²SCAN+rVV10": "monoclinic", "r²SCAN": "monoclinic", "PBEsol": "monoclinic", "LDA": "monoclinic", "HSE06": "monoclinic"}, "changes": {"from": "ZrO2 with Mg on 3.12% of the cation sites and compensating vacancies on 1.56% of the O sites, as a (001) film at 0% biaxial strain", "the monoclinic (P2₁/c) phase's energy over that of the polar phase in the film's named orientation, in meV per formula unit": {"r²SCAN+rVV10": -3.9, "r²SCAN": -2.4, "PBEsol": -4.5, "LDA": -6.0, "HSE06": -2.9, "methods_agree_on_the_sign": "yes"}, "the antipolar orthorhombic (Pbca) phase's energy over that of the polar phase in the film's named orientation, in meV per formula unit": {"r²SCAN+rVV10": -4.9, "r²SCAN": -3.9, "PBEsol": -4.8, "LDA": -5.2, "HSE06": -3.5, "methods_agree_on_the_sign": "yes"}, "the best-oriented polar phase's energy over that of the polar phase in the film's named orientation, in meV per formula unit": {"r²SCAN+rVV10": -5.3, "r²SCAN": -5.2, "PBEsol": -5.0, "LDA": -4.9, "HSE06": -5.7, "methods_agree_on_the_sign": "yes"}, "the polar phase's gap, in eV": {"r²SCAN+rVV10": -0.02, "r²SCAN": -0.01, "PBEsol": -0.01, "LDA": -0.01, "HSE06": -0.01, "methods_agree_on_the_sign": "too close to tell"}, "the polar phase's last filled and first empty levels, in eV": {"HSE06": [-0.01, -0.03]}}, "phases": {"polar orthorhombic (Pca2₁)": {"search": "PET-MAD relaxed 17 starts, of which 17 kept this phase, and r²SCAN+rVV10 refined 1.", "r²SCAN+rVV10": {"a_b_c_A": [5.314, 5.109, 5.064], "volume_per_cation_site_A3": 34.37, "by_element": {"Mg": {"coordination": 5.3, "bond_A": 2.1, "bader_charge_e": 1.77}, "Zr": {"coordination": 6.6, "bond_A": 2.149, "bader_charge_e": 2.69}, "O": {"coordination": 3.4, "bond_A": 2.147, "bader_charge_e": -1.35}}, "mean_anion_shifts_from_fluorite_A": {"tetragonal_along_a": 0.358, "polar_along_c": 0.262, "antipolar_along_c": 0.261}, "mean_stress_in_the_plane_GPa": 4.1, "rms_shift_from_the_pure_phase_A": 0.09}, "r²SCAN": {"a_b_c_A": [5.33, 5.121, 5.079]}, "PBEsol": {"a_b_c_A": [5.3, 5.099, 5.05]}, "LDA": {"a_b_c_A": [5.255, 5.064, 5.008]}, "gap_eV": {"r²SCAN+rVV10": 3.98, "r²SCAN": 4.05, "PBEsol": 3.58, "LDA": 3.55, "HSE06": 5.13}, "lowest_sites_found": [{"what": "anion vacancy", "bonded_sites": ["Mg", "Zr", "Zr"], "nearest_dopant_A": 2.0}]}, "monoclinic (P2₁/c)": {"search": "PET-MAD relaxed 22 starts, of which 22 kept this phase, and r²SCAN+rVV10 refined 4.", "r²SCAN+rVV10": {"a_b_c_A": [5.314, 5.109, 5.247], "angles_deg": [99.0, 90.0, 90.0], "volume_per_cation_site_A3": 35.17, "by_element": {"Mg": {"coordination": 5.7, "bond_A": 2.121, "bader_charge_e": 1.77}, "Zr": {"coordination": 6.7, "bond_A": 2.146, "bader_charge_e": 2.68}, "O": {"coordination": 3.4, "bond_A": 2.146, "bader_charge_e": -1.35}}, "mean_stress_in_the_plane_GPa": 3.1}, "r²SCAN": {"a_b_c_A": [5.33, 5.121, 5.278], "angles_deg": [99.2, 90.0, 90.0]}, "PBEsol": {"a_b_c_A": [5.3, 5.099, 5.25], "angles_deg": [99.3, 90.0, 90.0]}, "LDA": {"a_b_c_A": [5.255, 5.064, 5.203], "angles_deg": [99.3, 90.0, 90.0]}, "gap_eV": {"r²SCAN+rVV10": 4.0, "r²SCAN": 4.04, "PBEsol": 3.59, "LDA": 3.55, "HSE06": 5.12}, "last_filled_and_first_empty_levels'_shifts_from_the_polar_phase_eV": {"HSE06": [-0.07, -0.07]}, "lowest_sites_found": [{"what": "anion vacancy", "bonded_sites": ["Mg", "Zr", "Zr"], "nearest_dopant_A": 2.1}]}, "antipolar orthorhombic (Pbca)": {"search": "PET-MAD relaxed 18 starts, of which 18 kept this phase, and r²SCAN+rVV10 refined 2.", "r²SCAN+rVV10": {"a_b_c_A": [5.314, 5.109, 4.997], "angles_deg": [90.0, 89.6, 90.0], "volume_per_cation_site_A3": 33.92, "by_element": {"Mg": {"coordination": 5.8, "bond_A": 2.14, "bader_charge_e": 1.77}, "Zr": {"coordination": 6.7, "bond_A": 2.151, "bader_charge_e": 2.69}, "O": {"coordination": 3.4, "bond_A": 2.149, "bader_charge_e": -1.35}}, "mean_stress_in_the_plane_GPa": 2.9}, "r²SCAN": {"a_b_c_A": [5.33, 5.121, 5.01], "angles_deg": [90.0, 89.6, 90.0]}, "PBEsol": {"a_b_c_A": [5.3, 5.099, 4.987], "angles_deg": [90.0, 89.6, 90.0]}, "LDA": {"a_b_c_A": [5.255, 5.064, 4.951], "angles_deg": [90.0, 89.6, 90.0]}, "gap_eV": {"r²SCAN+rVV10": 4.1, "r²SCAN": 4.16, "PBEsol": 3.66, "LDA": 3.64, "HSE06": 5.24}, "last_filled_and_first_empty_levels'_shifts_from_the_polar_phase_eV": {"HSE06": [-0.1, 0.02]}, "lowest_sites_found": [{"what": "anion vacancy", "bonded_sites": ["Mg", "Zr", "Zr"], "nearest_dopant_A": 2.0}]}, "tetragonal (P4₂/nmc)": {"search": "PET-MAD relaxed 17 starts, of which 17 kept this phase, and r²SCAN+rVV10 refined 3.", "not_found": "In r²SCAN+rVV10 it relaxed to a structure nearer to the monoclinic phase. It ended 0.10 Å rms from the pure monoclinic phase, with 0 atoms over 0.7 Å from its sites, and 12% of the way to the tetragonal phase. That end lies at -31.5 meV per formula unit from the polar phase."}, "best-oriented polar": {"search": "PET-MAD relaxed 18 starts, of which 18 kept this phase, and r²SCAN+rVV10 refined 2.", "r²SCAN+rVV10": {"a_b_c_A": [5.314, 5.109, 5.035], "angles_deg": [89.9, 89.7, 90.0], "volume_per_cation_site_A3": 34.18, "by_element": {"Mg": {"coordination": 5.3, "bond_A": 2.103, "bader_charge_e": 1.77}, "Zr": {"coordination": 6.6, "bond_A": 2.146, "bader_charge_e": 2.69}, "O": {"coordination": 3.4, "bond_A": 2.144, "bader_charge_e": -1.35}}, "mean_stress_in_the_plane_GPa": 2.3}, "r²SCAN": {"a_b_c_A": [5.33, 5.121, 5.048], "angles_deg": [89.9, 89.7, 90.0]}, "PBEsol": {"a_b_c_A": [5.3, 5.099, 5.024], "angles_deg": [89.9, 89.7, 90.0]}, "LDA": {"a_b_c_A": [5.255, 5.064, 4.985], "angles_deg": [89.9, 89.7, 90.0]}, "gap_eV": {"r²SCAN+rVV10": 4.01, "r²SCAN": 4.08, "PBEsol": 3.61, "LDA": 3.58, "HSE06": 5.16}, "last_filled_and_first_empty_levels'_shifts_from_the_polar_phase_eV": {"HSE06": [-0.01, 0.03]}}, "non-polar orthorhombic (Pbcn)": {"not_found": "It wasn't found without stress, so it wasn't tried as a film."}}, "r²SCAN+rVV10_structure_of_the_polar_phase": {"cell_A": [[10.628, 0.0, 0.0], [0.0, 10.218, 0.0], [-0.002, 0.015, 10.127]], "fractional_positions": {"Mg": "0.0333 0.0290 0.0176", "Zr": "0.0153 0.0077 0.4979; 0.9860 0.2398 0.2465; 0.9862 0.2394 0.7514; 0.0144 0.5109 0.0020; 0.0163 0.5033 0.4954; 0.9862 0.7450 0.2499; 0.9901 0.7334 0.7329; 0.2332 0.0080 0.2499; 0.2287 0.0075 0.7554; 0.2644 0.2421 0.9981; 0.2650 0.2399 0.5002; 0.2350 0.5089 0.2480; 0.2347 0.5057 0.7511; 0.2614 0.7475 0.9982; 0.2664 0.7433 0.4996; 0.5156 0.0098 0.9990; 0.5163 0.0089 0.4989; 0.4844 0.2417 0.2502; 0.4846 0.2400 0.7477; 0.5095 0.5045 0.0017; 0.5152 0.5074 0.5016; 0.4827 0.7421 0.2509; 0.4829 0.7431 0.7497; 0.7392 0.0106 0.2446; 0.7377 0.0098 0.7474; 0.7681 0.2397 0.9981; 0.7664 0.2414 0.4990; 0.7359 0.5036 0.2528; 0.7348 0.5067 0.7538; 0.7469 0.7373 0.0105; 0.7631 0.7422 0.5000", "O": "0.1412 0.1495 0.1310; 0.1142 0.1432 0.3774; 0.1355 0.1394 0.6258; 0.1194 0.1528 0.8761; 0.0664 0.4117 0.1780; 0.1835 0.4071 0.4267; 0.0683 0.4071 0.6762; 0.1837 0.4137 0.9314; 0.1346 0.6459 0.1236; 0.1145 0.6420 0.3742; 0.1361 0.6406 0.6225; 0.1079 0.6443 0.8725; 0.0689 0.9096 0.1864; 0.1841 0.9090 0.4307; 0.0654 0.9062 0.6764; 0.1655 0.9041 0.9257; 0.3883 0.1077 0.1242; 0.3646 0.1078 0.3750; 0.3865 0.1072 0.6244; 0.3646 0.1055 0.8751; 0.3197 0.3445 0.1774; 0.4335 0.3407 0.4304; 0.3176 0.3413 0.6788; 0.4325 0.3407 0.9256; 0.3842 0.6087 0.1258; 0.3637 0.6077 0.3758; 0.3864 0.6076 0.6258; 0.3589 0.6105 0.8758; 0.3192 0.8438 0.1762; 0.4328 0.8425 0.4276; 0.3157 0.8414 0.6800; 0.4310 0.8450 0.9269; 0.6369 0.1418 0.1233; 0.6158 0.1415 0.3730; 0.6359 0.1431 0.6234; 0.6138 0.1417 0.8740; 0.5673 0.4066 0.1791; 0.6822 0.4075 0.4293; 0.5687 0.4093 0.6811; 0.6842 0.4127 0.9316; 0.6306 0.6380 0.1310; 0.6128 0.6426 0.3785; 0.6379 0.6421 0.6294; 0.6064 0.6411 0.8798; 0.5734 0.9023 0.1711; 0.6842 0.9074 0.4241; 0.5690 0.9073 0.6759; 0.6926 0.9072 0.9255; 0.8872 0.1113 0.1218; 0.8656 0.1063 0.3731; 0.8866 0.1083 0.6221; 0.8621 0.1122 0.8698; 0.8183 0.3418 0.1776; 0.9316 0.3409 0.4253; 0.8163 0.3429 0.6768; 0.9291 0.3524 0.9222; 0.8816 0.6079 0.1242; 0.8624 0.6080 0.3753; 0.8867 0.6023 0.6235; 0.8628 0.6413 0.8756; 0.8230 0.8446 0.1677; 0.9328 0.8391 0.4302; 0.8226 0.8424 0.6803"}}, "run_times": ["one phase's search with PET-MAD, and its r²SCAN+rVV10 relaxations in our DFT code, 5 runs (95 atoms): 528 to 656 s each on 4 vCPUs (AMD EPYC).", "one phase's search with PET-MAD, and its r²SCAN+rVV10 relaxations in our DFT code, 5 runs (95 atoms): 597 to 1,174 s each on 8 vCPUs (AMD EPYC).", "tighter r²SCAN+rVV10 relaxations of the phases in our DFT code, 5 runs (95 atoms): 39 to 84 s each on 8 vCPUs (AMD EPYC, Intel Xeon).", "one phase's r²SCAN+rVV10 relaxations in our DFT code as a clamped film, with starts and steps from PET-MAD, 5 runs (95 atoms): 196 to 1,647 s each on 8 vCPUs (Intel Xeon).", "r²SCAN+rVV10 single points in our DFT code, with a search for lower electronic states and Bader charges (95 atoms): 1,271 s on 8 vCPUs (Intel Xeon).", "the phases, bands and saddle relaxed again in r²SCAN, in our DFT code, with steps from PET-MAD (95 atoms): 4,616 s on 8 vCPUs (Intel Xeon).", "tighter r²SCAN relaxations of the phases in our DFT code (95 atoms): 470 s on 8 vCPUs (Intel Xeon).", "r²SCAN single points in our DFT code, with a search for lower electronic states (95 atoms): 980 s on 8 vCPUs (Intel Xeon).", "the phases, bands and saddle relaxed again in PBEsol, in our DFT code, with steps from PET-MAD (95 atoms): 1,456 s on 8 vCPUs (Intel Xeon).", "tighter PBEsol relaxations of the phases in our DFT code (95 atoms): 223 s on 8 vCPUs (Intel Xeon).", "PBEsol single points in our DFT code, with a search for lower electronic states (95 atoms): 154 s on 8 vCPUs (Intel Xeon).", "the phases, bands and saddle relaxed again in LDA, in our DFT code, with steps from PET-MAD (95 atoms): 1,350 s on 8 vCPUs (Intel Xeon).", "tighter LDA relaxations of the phases in our DFT code (95 atoms): 198 s on 8 vCPUs (Intel Xeon).", "LDA single points in our DFT code, with a search for lower electronic states (95 atoms): 284 s on 8 vCPUs (Intel Xeon).", "HSE06 single points in our DFT code, with a search for lower electronic states (95 atoms): 2,438 s on 16 vCPUs (AMD EPYC)."]}